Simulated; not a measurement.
{"material": "amorphous HfTiO₄ on Ge", "family": "amorphous insulators on silicon, germanium and other cubic channels", "design": {"channel": "Ge", "host": "Ti", "guest": "Hf", "share": 0.5, "nitrogen": 0}, "what": "one cell of amorphous HfTiO₄", "formula": "Hf17Ti17O68", "method": "Quenched from the melt with the learned potential PET-MAD, which also gave the vibrations, and relaxed with its cell in r²SCAN (our DFT code). The gap with vibrations is from one snapshot, so its difference from the gap at rest is noisy. A gap is at Γ. It passes over one filled level for every 20 anions, and up to as many empty ones that are spread over fewer than ten atoms. The optical permittivity is from r²SCAN in VASP.", "check_against_measurements": {"summary": "This method failed its check, against internal photoemission from one group on 12 channels and photoemission from seven groups on silicon. Between channels, a change in the insulator's conduction edge over the channel's valence edge was 0.68 eV off (root mean square), where 0.5 was allowed and predicting no change gives 0.70. A change of insulator was 0.69 eV off for electrons, against 0.64, and 0.87 for holes, against 0.92. Without silica, both were about twice as far off as predicting no change. Against internal photoemission, the conduction edges of insulators other than silica lay 0.5 eV too low on silicon, on average, and 0.5 eV too high on germanium. Barriers for holes were 0.7 eV too high on average, and Al₂O₃'s and HfO₂'s on silicon 0.9 to 2.3 eV too high. Nine of the alloy channels weren't compared, SiGe among them. The channel's gap, which the barrier for electrons subtracts, is unchecked, as are the density, the permittivity and the bonds.", "properties": {}}, "caveats": ["By our own rule, a cell is partly crystallised if its cations' strongest Bragg peak is over half a perfect crystal's. Glassy ones have 0.15 to 0.4 of it, and some lie between.", "The hybrid's gaps of these glasses can miss those of real films by about 2 eV either way. Silica's is 9.9 eV against a measured 8.9 (Afanas'ev and Stesmans, 2000)."], "quench_ps": 14.1, "partly_crystallised": false, "density_g_cm3": 6.199, "optical_permittivity_zz": 4.474, "gap_ev": {"r2scan": 3.304, "hse06": 4.496, "dielectric_dependent_pbe0": 5.011, "dielectric_dependent_pbe0_with_vibrations": 5.129}, "cations": {"Hf": {"anions_around": 6.294, "median_bond_angstrom": 2.103}, "Ti": {"anions_around": 5.353, "median_bond_angstrom": 1.939}}, "largest_force_left_ev_angstrom": 0.051, "structure_from_learned_potential": {"lattice_angstrom": [[10.954, 0.0, 0.0], [0.0, 10.954, 0.0], [0.0, 0.0, 10.954]], "sites_fractional": [["O", 0.5485, 0.8436, 0.7533], ["Hf", 0.7645, 0.0182, 0.0408], ["Hf", 0.1164, 0.2697, 0.9278], ["Hf", 0.7436, 0.5791, 0.0301], ["O", 0.5417, 0.3095, 0.8041], ["O", 0.8943, 0.2298, 0.6568], ["O", 0.1498, 0.9281, 0.0573], ["Hf", 0.2403, 0.7898, 0.987], ["Hf", 0.5956, 0.0492, 0.5826], ["Ti", 0.4628, 0.7738, 0.6227], ["O", 0.9245, 0.6191, 0.4935], ["O", 0.2628, 0.3041, 0.8097], ["Hf", 0.868, 0.0803, 0.7548], ["Ti", 0.1583, 0.584, 0.1693], ["O", 0.6871, 0.4284, 0.9288], ["O", 0.6379, 0.6494, 0.882], ["O", 0.3268, 0.2887, 0.5281], ["O", 0.8575, 0.6888, 0.9196], ["Ti", 0.4782, 0.2689, 0.4183], ["O", 0.9422, 0.0308, 0.0875], ["Ti", 0.3786, 0.1764, 0.1081], ["Hf", 0.7298, 0.8013, 0.8226], ["O", 0.1182, 0.8545, 0.8404], ["O", 0.7564, 0.1496, 0.9029], ["O", 0.42, 0.5321, 0.2618], ["O", 0.933, 0.9632, 0.6366], ["O", 0.4694, 0.331, 0.0788], ["O", 0.5462, 0.2269, 0.573], ["O", 0.1399, 0.0767, 0.2735], ["Hf", 0.9152, 0.8195, 0.5287], ["O", 0.7194, 0.4722, 0.6639], ["O", 0.2007, 0.6139, 0.331], ["Ti", 0.9077, 0.2072, 0.4966], ["O", 0.2677, 0.8476, 0.337], ["O", 0.2127, 0.5655, 0.6543], ["O", 0.0803, 0.6802, 0.0514], ["O", 0.7483, 0.7165, 0.1596], ["Hf", 0.1982, 0.2319, 0.3881], ["O", 0.7867, 0.7459, 0.6588], ["O", 0.2354, 0.4573, 0.0985], ["O", 0.7587, 0.113, 0.4846], ["O", 0.0409, 0.1146, 0.8585], ["Ti", 0.5914, 0.4747, 0.281], ["O", 0.572, 0.5462, 0.1156], ["O", 0.3583, 0.2479, 0.2866], ["O", 0.7491, 0.7952, 0.4328], ["Hf", 0.7038, 0.1337, 0.3005], ["O", 0.0633, 0.1408, 0.4873], ["O", 0.4998, 0.9031, 0.5153], ["Hf", 0.3213, 0.4926, 0.5187], ["O", 0.0015, 0.5287, 0.2476], ["O", 0.4044, 0.4516, 0.6853], ["Ti", 0.153, 0.7363, 0.7047], ["O", 0.4064, 0.5183, 0.9103], ["O", 0.4074, 0.0332, 0.1787], ["O", 0.5447, 0.0914, 0.389], ["O", 0.9074, 0.3725, 0.4443], ["O", 0.6878, 0.1698, 0.1187], ["O", 0.7077, 0.0013, 0.7141], ["Hf", 0.6211, 0.2632, 0.9657], ["O", 0.5035, 0.7972, 0.2864], ["O", 0.563, 0.6367, 0.635], ["O", 0.6663, 0.5834, 0.3713], ["O", 0.3065, 0.684, 0.127], ["O", 0.3189, 0.7845, 0.6921], ["Ti", 0.4974, 0.9725, 0.8699], ["Ti", 0.2626, 0.4926, 0.804], ["Ti", 0.0381, 0.9639, 0.9448], ["Ti", 0.3574, 0.6879, 0.3114], ["O", 0.482, 0.1254, 0.9654], ["O", 0.9718, 0.9046, 0.3805], ["Hf", 0.5819, 0.4988, 0.7788], ["Ti", 0.0128, 0.6072, 0.9045], ["O", 0.7089, 0.9593, 0.2238], ["Hf", 0.4062, 0.2488, 0.7018], ["O", 0.2932, 0.0609, 0.4478], ["Hf", 0.7305, 0.6056, 0.5484], ["O", 0.4891, 0.4328, 0.4414], ["O", 0.3859, 0.6646, 0.4771], ["Hf", 0.4147, 0.9613, 0.3438], ["O", 0.9807, 0.2698, 0.0569], ["O", 0.6386, 0.9136, 0.9563], ["Ti", 0.4098, 0.493, 0.079], ["O", 0.209, 0.6451, 0.8673], ["O", 0.1092, 0.8135, 0.5585], ["O", 0.0748, 0.3008, 0.2613], ["O", 0.2268, 0.19, 0.0463], ["O", 0.4564, 0.0701, 0.7228], ["O", 0.8698, 0.9302, 0.892], ["Ti", 0.0167, 0.1515, 0.1947], ["O", 0.766, 0.4359, 0.182], ["O", 0.9205, 0.4979, 0.0209], ["O", 0.1571, 0.4165, 0.4586], ["Ti", 0.9237, 0.4033, 0.1574], ["Ti", 0.0103, 0.4954, 0.4165], ["Hf", 0.1384, 0.9512, 0.4227], ["O", 0.8839, 0.1722, 0.2951], ["O", 0.38, 0.8905, 0.9349], ["O", 0.6173, 0.3026, 0.3156], ["O", 0.0957, 0.4473, 0.8681], ["O", 0.0097, 0.6568, 0.7449], ["Ti", 0.6799, 0.7956, 0.2813]]}, "structure_after_r2scan": {"lattice_angstrom": [[11.044, 0.234, 0.06], [0.234, 10.991, 0.104], [0.06, 0.104, 10.899]], "sites_fractional": [["O", 0.5469, 0.845, 0.7521], ["Hf", 0.7633, 0.0111, 0.0394], ["Hf", 0.1153, 0.2678, 0.9167], ["Hf", 0.7464, 0.5707, 0.0265], ["O", 0.544, 0.3102, 0.8014], ["O", 0.8846, 0.2252, 0.6549], ["O", 0.1486, 0.9328, 0.0563], ["Hf", 0.241, 0.7939, 0.9858], ["Hf", 0.5928, 0.0469, 0.5828], ["Ti", 0.4618, 0.7739, 0.6228], ["O", 0.9246, 0.6138, 0.4993], ["O", 0.262, 0.3056, 0.8013], ["Hf", 0.8642, 0.0736, 0.7513], ["Ti", 0.1653, 0.5952, 0.1843], ["O", 0.694, 0.4208, 0.9263], ["O", 0.6397, 0.6452, 0.8791], ["O", 0.3242, 0.2939, 0.5234], ["O", 0.8543, 0.6884, 0.9217], ["Ti", 0.4719, 0.2704, 0.4113], ["O", 0.9377, 0.0348, 0.086], ["Ti", 0.3793, 0.1737, 0.1008], ["Hf", 0.7289, 0.798, 0.8215], ["O", 0.1208, 0.8594, 0.8397], ["O", 0.7544, 0.1433, 0.8994], ["O", 0.4327, 0.551, 0.2516], ["O", 0.93, 0.9595, 0.6291], ["O", 0.4704, 0.3236, 0.0793], ["O", 0.5442, 0.2269, 0.5657], ["O", 0.1378, 0.0778, 0.2727], ["Hf", 0.9165, 0.8137, 0.526], ["O", 0.7232, 0.4682, 0.6636], ["O", 0.2203, 0.6008, 0.3484], ["Ti", 0.8979, 0.2034, 0.4944], ["O", 0.2698, 0.8512, 0.3487], ["O", 0.2101, 0.5678, 0.654], ["O", 0.0817, 0.6837, 0.0531], ["O", 0.7394, 0.7081, 0.1557], ["Hf", 0.1933, 0.2327, 0.3898], ["O", 0.7858, 0.7458, 0.6561], ["O", 0.2472, 0.4726, 0.115], ["O", 0.7531, 0.1099, 0.4842], ["O", 0.0368, 0.1152, 0.8532], ["Ti", 0.595, 0.475, 0.2846], ["O", 0.5815, 0.5273, 0.1114], ["O", 0.3508, 0.2471, 0.2851], ["O", 0.754, 0.7905, 0.4271], ["Hf", 0.7022, 0.1295, 0.2991], ["O", 0.0573, 0.1405, 0.4869], ["O", 0.4979, 0.906, 0.5168], ["Hf", 0.3089, 0.4999, 0.5089], ["O", 0.0102, 0.5329, 0.2533], ["O", 0.4055, 0.4557, 0.6805], ["Ti", 0.1543, 0.7386, 0.7073], ["O", 0.4096, 0.5127, 0.9114], ["O", 0.4034, 0.0318, 0.1778], ["O", 0.541, 0.0917, 0.3848], ["O", 0.8903, 0.3696, 0.4438], ["O", 0.6856, 0.1646, 0.1169], ["O", 0.7061, 0.9977, 0.7146], ["Hf", 0.6234, 0.2605, 0.9618], ["O", 0.5052, 0.8031, 0.2907], ["O", 0.567, 0.6376, 0.6372], ["O", 0.6674, 0.58, 0.3762], ["O", 0.2936, 0.7079, 0.1436], ["O", 0.3194, 0.7848, 0.6942], ["Ti", 0.4966, 0.9715, 0.8683], ["Ti", 0.2664, 0.4943, 0.8038], ["Ti", 0.036, 0.9671, 0.9441], ["Ti", 0.3665, 0.6985, 0.3158], ["O", 0.4834, 0.1245, 0.9635], ["O", 0.9751, 0.9014, 0.3779], ["Hf", 0.5845, 0.4977, 0.7766], ["Ti", 0.0162, 0.6115, 0.914], ["O", 0.7121, 0.955, 0.2227], ["Hf", 0.4101, 0.2575, 0.6971], ["O", 0.2858, 0.0643, 0.4513], ["Hf", 0.7332, 0.6044, 0.5496], ["O", 0.478, 0.4344, 0.43], ["O", 0.3918, 0.6661, 0.4817], ["Hf", 0.4101, 0.9677, 0.3481], ["O", 0.988, 0.2711, 0.0558], ["O", 0.6391, 0.9123, 0.9542], ["Ti", 0.4192, 0.4858, 0.0797], ["O", 0.2161, 0.6469, 0.8692], ["O", 0.1083, 0.8107, 0.5584], ["O", 0.0634, 0.3012, 0.2649], ["O", 0.2299, 0.1962, 0.036], ["O", 0.4573, 0.0754, 0.7223], ["O", 0.8724, 0.9269, 0.8922], ["Ti", 0.0114, 0.1484, 0.1935], ["O", 0.7802, 0.4345, 0.1882], ["O", 0.9274, 0.5009, 0.0219], ["O", 0.1438, 0.4113, 0.4656], ["Ti", 0.937, 0.4059, 0.1614], ["Ti", 0.9985, 0.4842, 0.4201], ["Hf", 0.1324, 0.955, 0.4288], ["O", 0.8804, 0.166, 0.2968], ["O", 0.3791, 0.8924, 0.935], ["O", 0.6156, 0.3012, 0.3124], ["O", 0.1049, 0.4523, 0.8761], ["O", 0.0134, 0.6672, 0.7526], ["Ti", 0.6801, 0.7936, 0.2786]]}, "run_times": ["r²SCAN and HSE06 on the channel's crystal in our DFT code (8 atoms): 44 s on 16 vCPUs (Intel Xeon).", "melt, quench and vibrations of the glass with PET-MAD, 6 runs (102 atoms): 2,140 to 2,190 s each on 4 vCPUs (AMD EPYC).", "r²SCAN relaxation of the glass in our DFT code, 6 runs (102 atoms): 198 to 529 s each on 16 vCPUs (AMD EPYC, Intel Xeon).", "levels of the glass in our DFT code, once with HSE06 and twice with dielectric-dependent PBE0, 6 runs (102 atoms): 435 to 1,007 s each on 16 vCPUs (AMD EPYC, Intel Xeon).", "melt and quench of the insulator on the channel with PET-MAD, 10 runs (230 atoms): 632 to 1,403 s each on 16 vCPUs (AMD EPYC, Intel Xeon).", "r²SCAN relaxation of the stack in our DFT code, 10 runs (230 atoms): 281 to 1,574 s each on 16 vCPUs (AMD EPYC, Intel Xeon)."]}